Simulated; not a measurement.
{"step": "Ti(CH3)Cl3* + H* → Ti(CH3)Cl2* + HCl*", "face": "TiN(100)", "about": "Part of a network of reactions for the thermal atomic layer deposition of TiN on itself. The slab was cut from the crystal at rev-vdW-DF2's lattice (a = 4.230 Å), and is 6.4 Å thick, with its lowest 50% of atoms held and N and Ti outermost. In rev-vdW-DF2 it had the lowest surface energy of 6 endings with the film's own formula, of 6 low-index faces that aren't polar, each in its smallest cell. In rev-vdW-DF2's tests of this slab with Cl, CO and an adatom, a finer k-mesh than the energies' moved an energy of adsorption by up to 0.03 eV (1.4%), a wider cell (where the site was the same) by 0.010 eV (0.5%), and more held layers by 0.12 eV (6.2%), where the percentages are of those energies' mean size. Its low work function can bring the program's warning of density in the vacuum, but 7.5 Å more vacuum moved the energies of NH₃, NH₂ and Br by under 0.001 eV (0.1% of their binding). Vibrations are taken on a rigid slab, so by the reduced mass the stretch of a bond to one of its N, other than H's, can be a quarter or more too low.", "method": "Plane-wave PAW DFT in our DFT code. rev-vdW-DF2 made the structures and vibrations, from starts that learned potentials proposed, and r²SCAN+rVV10, optB88-vdW and RPBE are single points on those structures. optB88-vdW is close kin to rev-vdW-DF2, so their agreement shows little, and RPBE has no dispersion, so it binds large fragments too weakly. A star marks what is adsorbed. Each fragment is alone in its cell on a clean face, where a film that grows is crowded and rough. Energies are electronic, with no zero-point energy unless they say so. The slab is Ti48N48, with its lowest 48 atoms held, in a cell of 1.07 nm² by 22.5 Å, with a dipole correction. Its k-mesh is 2×2 shifted for structures and 3×3 for energies, which are extrapolated from a Gaussian smearing of 0.2 eV. Each energy had a search for lower electronic states. rev-vdW-DF2's also tested for a magnet, and the other methods have spin only where it found one. Wavenumbers are with the slab held still, so by the reduced mass the stretch of a bond to one of its atoms is too low, by up to about half where that atom is much the lighter. Reactants and products are each at their lowest found, and apart, from runs that aren't among those timed here. For a metal complex that any cycle doses, a whole silane, H2, O2, O3 and N2O, that is only among the forms in which it lands from the gas. Atoms count as bonded within 1.22 times the sum of their covalent radii plus 0.1 Å, and hollows of different stacking aren't told apart.", "search": "The learned potential PET-MAD began 36 scans and 80 guesses with the bonds half made, and refined the lowest, which it also tried at 24 other places. Another learned potential climbed from 32 copies of the lowest tops. DFT tried 1 of the lowest paths, and a lower one may exist. Moves between sites and conformers are taken to be faster than the step. One calculator jumped between all these structures, which is the likely cause of any warning on its trajectory's energy.", "known_errors": ["Against 15 barriers of small molecules on Ru, Rh, Ir and NiAl, derived from measurements (three are those of functionals that match molecular beams, one of them RPBE), the mean absolute error was 0.41 eV (46% of the mean size) in rev-vdW-DF2, 0.50 (55%) in r²SCAN+rVV10, 0.35 (39%) in optB88-vdW and 0.16 (18%) in RPBE. On average rev-vdW-DF2 put the 7 from the gas 0.56 eV (77%) too low, the 5 splittings on the surface 0.29 eV (31%) too low and the 3 recombinations 0.28 eV (22%) too high. In rev-vdW-DF2, 29 differences between them of over 0.2 eV (0.87 on average) were 58% off, and 86% had the right sign. So rev-vdW-DF2 missed our pass mark (0.2 eV and 25%, with differences under 50% off and 85% right in sign). RPBE met it. Trends between faces are barely tested. No measured case had a halogen, a precursor or a large ligand, or was on Mo or a silicide.", "In all 26 whole reactions that were checked against tabulated enthalpies (of metal halides, carbonyls and RuO₄), all four methods put the way from the gaseous precursor to the film too far uphill, by a mean 1.6 to 1.9 eV a molecule (47% to 57% of the mean size). Their spread doesn't show this error, and how it's shared among the steps is unknown.", "A random 162 steps were searched again on PET-MAD alone, about three times as hard and from another seed. In rev-vdW-DF2 its top was over 0.1 eV lower (about 14% of a typical barrier) in 24, and that much higher in 11. Only 10 of the lower ones were converged saddles that lead to the products, and those were at most 0.5 eV lower.", "As a test of the program alone, VASP made r²SCAN+rVV10 single points on the same structures for 1099 steps of smaller fragments without spin. Its barriers differed from our DFT code's by a mean 0.004 eV (0.6% of their mean size), and by at most 0.03."], "outcome": "On the lowest proposed path DFT couldn't converge this step's saddle, so the barrier is only an estimate, which may be too high or too low. The top is no stationary point: DFT relaxed it with its reacting coordinates held where PET-MAD's path was highest, and with springs on any other bond within the adsorbate that was about to part. ", "in_rev-vdW-DF2": {"apart": {"Ti(CH3)Cl3*": "Ti to 1 N and 4 Ti; C to 1 Ti; Cl to 1 Ti (×3)", "H*": "H to 1 Ti", "Ti(CH3)Cl2*": "Ti to 1 N and 4 Ti; C to 1 Ti; Cl to 1 Ti (×2)"}, "at_the_top": {"bonds_to_the_slab_Å": {"Ti1–N(s)": [1.94], "Ti1–Ti(s)": [2.76, 2.93, 3.04, 3.3], "C2–Ti(s)": [2.56], "Cl6–Ti(s)": [2.84], "Cl7–Ti(s)": [2.71], "Cl8–Ti(s)": [2.61]}, "own_bonds_Å": {"Ti1–C2": 2.13, "C2–H3": 1.11, "C2–H4": 1.11, "C2–H5": 1.11, "Ti1–Cl7": 2.33, "Ti1–Cl8": 2.31, "Cl6–H9": 1.29}, "bader_charge_e": -0.31, "bader_charges_e": {"Ti1": 1.6, "C2": -0.56, "H3": 0.0, "H4": -0.01, "H5": 0.0, "Cl6": -0.29, "Cl7": -0.69, "Cl8": -0.66, "H9": 0.29}, "work_function_eV": {"clean": 3.17, "with_it": 3.58}, "d_band_centre_of_the_bonded_atoms_when_clean_eV": 0.79, "largest_move_of_a_slab_atom_Å": 0.14, "wavenumbers_cm-1": "225i 20i 58 68 76 90 95 110 131 139 154 178 191 225 271 347 359 417 492 535 1159 1348 1374 2793 2866 2920 2951", "structure_Å": "Ti1 0.00 0.00 1.96; C2 -2.05 0.20 2.51; H3 -2.03 -0.56 3.31; H4 -3.05 0.09 2.05; H5 -2.04 1.21 2.97; Cl6 -2.90 4.08 2.71; Cl7 1.93 1.12 2.62; Cl8 0.48 -2.18 2.54; H9 -1.78 4.73 2.75; Ti(s) -0.44 2.50 -0.15; Ti(s) 2.14 0.78 -0.06; Ti(s) -2.14 -0.09 -0.04; Ti(s) 0.43 -1.84 -0.05; N(s) 0.00 0.32 0.05; Ti(s) -2.93 4.06 -0.13"}}, "notes": ["HCl* has no energy, as it relaxed to Cl* + H*."], "doubts": ["Some of these results are doubtful; see the notes after them."], "notes_on_the_results": {"doubts": ["No minimum was found for HCl on this face, so the barrier leaves out the products. With HCl as a gas they lie 2.32 eV above the reactants in rev-vdW-DF2, and 0.23 eV above this top, so freeing it takes at least that much more."]}, "run_times": ["a search for a fragment's poses with the learned potential PET-MAD (104 atoms): 824 s on 16 vCPUs (Intel Xeon).", "a search for a step's saddles with the learned potential PET-MAD (105 atoms): 2,391 s on 16 vCPUs (Intel Xeon).", "rev-vdW-DF2 search for a saddle and its ends in our DFT code, with the learned potential PET-MAD choosing the steps (105 atoms): 2,614 s on 16 vCPUs (AMD EPYC).", "rev-vdW-DF2 relaxation of a slab in our DFT code (96 atoms): 72 s on 16 vCPUs (Intel Xeon).", "rev-vdW-DF2 single point on a slab in our DFT code, with a search for lower electronic states, 3 runs (96 to 105 atoms): 50 to 453 s each on 16 vCPUs (AMD EPYC, Intel Xeon).", "r²SCAN+rVV10 single point on a slab in our DFT code, with a search for lower electronic states, 2 runs (96 to 105 atoms): 131 to 328 s each on 16 vCPUs (AMD EPYC, Intel Xeon).", "optB88-vdW single point on a slab in our DFT code, with a search for lower electronic states, 2 runs (96 to 105 atoms): 61 to 105 s each on 16 vCPUs (AMD EPYC, Intel Xeon).", "RPBE single point on a slab in our DFT code, with a search for lower electronic states, 2 runs (96 to 105 atoms): 47 to 88 s each on 16 vCPUs (Intel Xeon).", "searches for saddles and their ends with a learned potential, and not DFT (105 atoms): 26 s on one shared H100.", "rev-vdW-DF2 force constants of an adsorbate by finite differences in our DFT code, 2 runs (105 atoms): 720 to 1,469 s each on 16 vCPUs (Intel Xeon)."]}